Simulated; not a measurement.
{"formula": "Sr2GeO4", "space_group": "Pna2_1", "property": "point defect", "of": {"defect": "interstitial Ge"}, "method": {"name": "HSE06 supercell at one k-point, with the atoms held where r²SCAN left them after a search in PBEsol, and corrected for its size", "program": "VASP 6.6.1, with our DFT code for the band gap and the permittivities, and pydefect 0.10.1 for the correction", "known_error": "This sort of defect wasn't checked systematically, but donors' levels deeper than 0.1 eV were 0.3 eV from measured ones on average, and anion vacancies' 0.5 eV."}, "notes": ["Charges from +4 to 0 were calculated, in a supercell of 112 atoms whose images lie 11.5 Å apart. There, at one mean-value k-point, away from Γ, VASP relaxed 19 defect structures with PBEsol, and then, with r²SCAN, the best at each charge that the defect held. A relaxation stops, often at its first step in the second functional, once it is predicted to gain under 4 meV more in the first or 8 meV in the second, and that gain is counted. One that runs out of steps may have up to 50 meV left. The size correction (after Kumagai and Oba) uses a static permittivity of 12.1 to 13.5 by axis.", "Only its likeliest places were calculated, so a lower one may have been missed. Only the nearest neighbours are listed, so longer bonds may be left out.", "The remaining notes are on the crystal's structure and ground state.", "The gap in r²SCAN is typically 20 to 30% too narrow, by our tests."], "caution": "Some of these results are doubtful; see the notes after them.", "values": {"host_band_gap_eV": 5.47, "stable_charges": [4, 2, 0], "further_charges_may_be_stable": true, "transition_levels": [{"charges": "+4/+2", "above_valence_band_eV": 2.08, "below_conduction_band_eV": 3.39}, {"charges": "+2/0", "above_valence_band_eV": 3.41, "below_conduction_band_eV": 2.07}]}, "structure": {"cell": {"a": 14.306, "b": 5.877, "c": 9.936}, "sites": [["Sr", "4a", 0.0442, 0.2237, 0], ["Sr", "4a", 0.1209, 0.203, 0.3672], ["Sr", "4a", 0.1286, 0.728, 0.7721], ["Sr", "4a", 0.2035, 0.7088, 0.142], ["Ge", "4a", 0.0207, 0.2723, 0.6536], ["Ge", "4a", 0.2355, 0.7188, 0.486], ["O", "4a", 0.005, 0.0458, 0.7651], ["O", "4a", 0.0301, 0.4782, 0.2221], ["O", "4a", 0.0433, 0.7865, 0.0051], ["O", "4a", 0.1232, 0.82, 0.5186], ["O", "4a", 0.1364, 0.3313, 0.6134], ["O", "4a", 0.2025, 0.1444, 0.135], ["O", "4a", 0.2038, 0.4652, 0.9305], ["O", "4a", 0.2478, 0.5074, 0.3624]], "relaxed_in": "r²SCAN", "starting_structure": "a calculated one from the Materials Project"}, "ground_state": {"method": "r²SCAN", "program": "our DFT code", "energy_above_hull_meV_per_atom": 0, "magnetic_order": "none"}, "notes_on_the_results": {"notes": ["VASP then ran HSE06 on five of the defect's structures and on the perfect cell, with the atoms held. Those are the states that were stable in r²SCAN or might become so, and the hybrid hasn't tested any other charge. The valence-band top is the perfect cell's highest level, moved by r²SCAN's step from its k-point to the true top, and the gap of 5.5 eV is HSE06's by our DFT code.", "As the Fermi level rises through the gap, the defect's charge goes from +4 to +2, then 0. (+4/+2) lies 2.08 eV above the valence-band top and 3.39 eV below the conduction-band bottom. It takes more than one electron at once (negative U), and there the charge +3 lies 0.25 eV higher. (+2/0) lies 3.41 eV above the valence-band top and 2.07 eV below the conduction-band bottom. It takes more than one electron at once (negative U), and there the charge +1 lies 0.35 eV higher. No negative state was found to be stable in the gap.", "Counting from the valence-band top, the study from r²SCAN's energies, in the same gap, has (+4/+2) at 2.00 eV; (+2/0) at 3.33 eV.", "At a charge of +2, it has 4 O at 1.97 to 2.33 Å. At a charge of 0, it has 3 O at 1.79 to 1.99 Å, and 3 O atoms have moved 0.8 to 1.0 Å off their sites. At a charge of +4, it has 4 O at 1.70 to 1.83 Å, and one Ge atom has moved 0.8 Å away from it.", "No run was made at a negative charge, since the search stops where PBEsol shows no level of the defect's own for more electrons, so such a state isn't ruled out.", "HSE06 often makes so wide a gap too narrow, by a few tenths of an eV or, in the widest, by over 2 eV, so levels may lie further from one edge or both than is given, and one just inside the true gap may be missed."]}, "run_times": {"this_property": ["Our DFT code, r²SCAN single point (56 atoms, 12 k-points): 36 s on 4 vCPUs (AMD EPYC).", "Our DFT code, HSE06 single point (56 atoms, 8 k-points): 2.8 min on 32 vCPUs (AMD EPYC).", "Our DFT code, r²SCAN single point with band energies (56 atoms, 30 k-points, bands at 4 k-points): 22 s on 16 vCPUs (AMD EPYC).", "Our DFT code, r²SCAN DFPT Γ-point phonons, permittivity and Born charges with their ground state (56 atoms, 12 k-points, further k-points of its own for the field's response): 6.8 min on 16 vCPUs (AMD EPYC).", "pydefect, finite-size charge corrections, 22 runs: 2 to 3 s each on 4 vCPUs, summing to 48 s.", "Its runs, timed or not, include those on the perfect crystal, and the semilocal search for the defect's structures."]}}